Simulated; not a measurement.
{"formula": "Ca2GaRhO5", "space_group": "Cmc2_1", "property": "effective masses", "method": {"name": "r²SCAN without spin–orbit coupling or phonons, as the bare bands' conductivity masses, averaged over each edge's carriers at 300 K", "program": "The DFT code and BoltzTraP2 26.3.1"}, "notes": ["A carrier's mass is the harmonic mean over directions.", "The distance to the next band is the least at one k-point, among the states within 0.1 eV of the edge.", "The remaining notes are on the crystal's structure and ground state.", "In our tests on compounds of Rh, Ir, Pd, Pt or Au with oxygen or a halogen, the gap in r²SCAN was typically 30 to 50% narrower than HSE06's, which may itself be too wide."], "caution": "Some of these results are doubtful; see the notes after them.", "structure": {"cell": {"a": 3.219, "b": 12.875, "c": 10.188}, "sites": [["Ca", "4a", 0, 0.0976, 0], ["Ca", "4a", 0, 0.1455, 0.3691], ["Ga", "4a", 0, 0.466, 0.2206], ["Rh", "4a", 0, 0.2193, 0.642], ["O", "4a", 0, 0.0616, 0.6294], ["O", "4a", 0, 0.2726, 0.011], ["O", "4a", 0, 0.3085, 0.2651], ["O", "4a", 0, 0.3823, 0.6697], ["O", "4a", 0, 0.4961, 0.8931]], "relaxed_in": "r²SCAN", "starting_structure": "a calculated one from the Alexandria database"}, "values": {"electron_mass_mₑ": 1.1, "electron_masses_by_direction_mₑ": {"along b": 0.8, "along a": 1.3, "along c": 1.8}, "electron_density_of_states_mass_mₑ": 1.9, "effective_density_of_conduction_states_at_300_K_per_cm3": 6.5e+19, "conduction_bottom_at": "Γ", "distance_to_the_next_conduction_band_eV": 0.06, "hole_mass_mₑ": 5.9, "hole_masses_by_direction_mₑ": {"along a": 4.3, "along c": 6.4, "along b": 8.8}, "hole_density_of_states_mass_mₑ": 6.6, "effective_density_of_valence_states_at_300_K_per_cm3": 4.2e+20, "valence_top_at": "Γ", "distance_to_the_next_valence_band_eV": 0.0}, "ground_state": {"method": "r²SCAN", "program": "dft", "energy_above_hull_meV_per_atom": 28, "magnetic_order": "none"}, "notes_on_the_results": {"notes": ["The gap of these bands, 1.86 eV, is well under HSE06's with spin–orbit coupling, 3.32, but HSE06 can overstate the gaps of such compounds, so either may be the nearer."], "on_the_method": {"known_error": "We have no test on bands as narrow as its holes', whose masses depend strongly on the functional, and whose real carriers often hop as small polarons."}}, "run_times": {"this_property": ["r²SCAN single point with band energies, 5 runs (18 atoms, 81 k-points): from 14 s (bands at 68 k-points) to 31 s (bands at 320 k-points) on 16 vCPUs (AMD EPYC), summing to 2.1 min.", "BoltzTraP2, band interpolation and Boltzmann transport (18 atoms, 8 bands, 574 irreducible k-points): 6 s on 4 vCPUs (AMD EPYC).", "Together these used 35 vCPU-minutes."]}}